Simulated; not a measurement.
{"series": "The ions of IrCp(C2H4)ₙ, in the gas", "what_changes": "the number of C2H4 ligands, n", "about": "These values are gathered from the members' own records, and the series may have further members that aren't given here. A pair of members is compared in the methods that have both. The methods disagree on it if two put it in opposite orders, each by more than any stated margin, and it's otherwise too close to tell if one is within that margin. Signs are counted likewise. A percentage is null where the mean size is within the margin. Agreement between methods doesn't show that they're right.", "quantities": [{"quantity": "the vertical ionisation energy, in eV", "methods_and_checks": ["Single points in PySCF, in a triple-zeta basis with diffuse functions (quadruple zeta for CCSD(T)), on ωB97X-D3(BJ) structures, with a shared spin–orbit shift and, unless the value is vertical, zero-point energy. A member may never have been made. The check that follows covers only the members that are marked as within it. On 24 measured vertical ionisation energies of transition metals' compounds (d⁰ and d¹⁰ halides and oxides, metallocenes and two carbonyls), ωB97M-V is off by a mean of 0.22 eV (2.3%), which passes the limit of 5% that was set beforehand, as do its trends."], "members": [{"member": "IrCp", "ωB97M-V": 6.54, "PBE0-D3(BJ)": 6.58, "r²SCAN-D4": 6.65, "B2GP-PLYP-D3(BJ)": 6.5, "CCSD(T)": 6.52}, {"member": "IrCp(C2H4)", "ωB97M-V": 7.13, "PBE0-D3(BJ)": 7.05, "r²SCAN-D4": 6.98, "B2GP-PLYP-D3(BJ)": 7.13, "CCSD(T)": 7.18}, {"member": "IrCp(C2H4)2", "ωB97M-V": 7.55, "PBE0-D3(BJ)": 7.46, "r²SCAN-D4": 7.41, "B2GP-PLYP-D3(BJ)": 7.54}], "agreement": {"margin": 0.05, "all methods": {"on_each_member's_sign": {"agree": 3, "disagree": 0}, "on_each_pair's_order": {"agree": 3, "disagree": 0}}, "PBE0-D3(BJ) against ωB97M-V": {"on_each_member's_sign": {"agree": 3, "disagree": 0}, "on_each_pair's_order": {"agree": 3, "disagree": 0}, "mean_difference": -0.0433, "mean_absolute_difference_as_percent_of_the_mean_size": 1.0, "mean_absolute_difference_in_changes_between_members_as_percent_of_their_mean_size": 12.9}, "r²SCAN-D4 against ωB97M-V": {"on_each_member's_sign": {"agree": 3, "disagree": 0}, "on_each_pair's_order": {"agree": 3, "disagree": 0}, "mean_difference": -0.06, "mean_absolute_difference_as_percent_of_the_mean_size": 1.9, "mean_absolute_difference_in_changes_between_members_as_percent_of_their_mean_size": 25.7}, "B2GP-PLYP-D3(BJ) against ωB97M-V": {"on_each_member's_sign": {"agree": 3, "disagree": 0}, "on_each_pair's_order": {"agree": 3, "disagree": 0}, "mean_difference": -0.0167, "mean_absolute_difference_as_percent_of_the_mean_size": 0.2, "mean_absolute_difference_in_changes_between_members_as_percent_of_their_mean_size": 4.0}, "CCSD(T) against ωB97M-V": {"on_each_member's_sign": {"agree": 2, "disagree": 0}, "on_each_pair's_order": {"agree": 1, "disagree": 0}, "mean_difference": 0.015, "mean_absolute_difference_as_percent_of_the_mean_size": 0.5, "mean_absolute_difference_in_changes_between_members_as_percent_of_their_mean_size": 11.9}}}, {"quantity": "the adiabatic ionisation energy, in eV", "methods_and_checks": ["Single points in PySCF, in a triple-zeta basis with diffuse functions (quadruple zeta for CCSD(T)), on ωB97X-D3(BJ) structures, with a shared spin–orbit shift and, unless the value is vertical, zero-point energy. A member may never have been made. Each ion has the lowest form that any start reached. Other isomers weren't searched for, and may lie lower. The check that follows covers only the members that are marked as within it. On 23 measured adiabatic ionisation energies of transition metals' compounds (small oxides, carbonyls, Cp compounds and three monofluorides), ωB97M-V is off by a mean of 0.22 eV (2.9%), which passes the limit of 5% that was set beforehand, as do its trends."], "members": [{"member": "IrCp", "ωB97M-V": 6.4, "PBE0-D3(BJ)": 6.44, "r²SCAN-D4": 6.6, "B2GP-PLYP-D3(BJ)": 6.35, "CCSD(T)": 6.43}, {"member": "IrCp(C2H4)", "ωB97M-V": 6.8, "PBE0-D3(BJ)": 6.79, "r²SCAN-D4": 6.79, "B2GP-PLYP-D3(BJ)": 6.86, "CCSD(T)": 6.9}, {"member": "IrCp(C2H4)2", "ωB97M-V": 6.98, "PBE0-D3(BJ)": 6.99, "r²SCAN-D4": 6.95, "B2GP-PLYP-D3(BJ)": 7.08}], "agreement": {"margin": 0.05, "all methods": {"on_each_member's_sign": {"agree": 3, "disagree": 0}, "on_each_pair's_order": {"agree": 3, "disagree": 0}}, "PBE0-D3(BJ) against ωB97M-V": {"on_each_member's_sign": {"agree": 3, "disagree": 0}, "on_each_pair's_order": {"agree": 3, "disagree": 0}, "mean_difference": 0.0133, "mean_absolute_difference_as_percent_of_the_mean_size": 0.3, "mean_absolute_difference_in_changes_between_members_as_percent_of_their_mean_size": 8.6}, "r²SCAN-D4 against ωB97M-V": {"on_each_member's_sign": {"agree": 3, "disagree": 0}, "on_each_pair's_order": {"agree": 3, "disagree": 0}, "mean_difference": 0.0533, "mean_absolute_difference_as_percent_of_the_mean_size": 1.2, "mean_absolute_difference_in_changes_between_members_as_percent_of_their_mean_size": 39.7}, "B2GP-PLYP-D3(BJ) against ωB97M-V": {"on_each_member's_sign": {"agree": 3, "disagree": 0}, "on_each_pair's_order": {"agree": 3, "disagree": 0}, "mean_difference": 0.0367, "mean_absolute_difference_as_percent_of_the_mean_size": 1.0, "mean_absolute_difference_in_changes_between_members_as_percent_of_their_mean_size": 25.9}, "CCSD(T) against ωB97M-V": {"on_each_member's_sign": {"agree": 2, "disagree": 0}, "on_each_pair's_order": {"agree": 1, "disagree": 0}, "mean_difference": 0.065, "mean_absolute_difference_as_percent_of_the_mean_size": 1.0, "mean_absolute_difference_in_changes_between_members_as_percent_of_their_mean_size": 17.5}}}, {"quantity": "the adiabatic electron affinity, in eV", "methods_and_checks": ["Single points in PySCF, in a triple-zeta basis with diffuse functions (quadruple zeta for CCSD(T)), on ωB97X-D3(BJ) structures, with a shared spin–orbit shift and, unless the value is vertical, zero-point energy. A member may never have been made. Each ion has the lowest form that any start reached. Other isomers weren't searched for, and may lie lower. The check that follows covers only the members that are marked as within it. On 36 measured adiabatic electron affinities of transition metals' compounds (mostly oxides and carbonyls, with only two halides), ωB97M-V is off by a mean of 0.20 eV (9.8%), which passes the limit of 12% that was set beforehand, as do its trends."], "members": [{"member": "IrCp", "ωB97M-V": 1.08, "PBE0-D3(BJ)": 1.11, "r²SCAN-D4": 1.21, "B2GP-PLYP-D3(BJ)": 1.13, "CCSD(T)": 1.26}, {"member": "IrCp(C2H4)", "ωB97M-V": 0.92, "PBE0-D3(BJ)": 0.86, "r²SCAN-D4": 0.93, "B2GP-PLYP-D3(BJ)": 0.88, "CCSD(T)": 0.96}, {"member": "IrCp(C2H4)2", "note": "In ωB97M-V the anion lies above the neutral and a free electron, so it's at best metastable.", "ωB97M-V": -0.58, "PBE0-D3(BJ)": -0.52, "r²SCAN-D4": -0.35, "B2GP-PLYP-D3(BJ)": -0.55}], "agreement": {"margin": 0.05, "all methods": {"on_each_member's_sign": {"agree": 3, "disagree": 0}, "on_each_pair's_order": {"agree": 3, "disagree": 0}}, "PBE0-D3(BJ) against ωB97M-V": {"on_each_member's_sign": {"agree": 3, "disagree": 0}, "on_each_pair's_order": {"agree": 3, "disagree": 0}, "mean_difference": 0.01, "mean_absolute_difference_as_percent_of_the_mean_size": 5.8, "mean_absolute_difference_in_changes_between_members_as_percent_of_their_mean_size": 7.2}, "r²SCAN-D4 against ωB97M-V": {"on_each_member's_sign": {"agree": 3, "disagree": 0}, "on_each_pair's_order": {"agree": 3, "disagree": 0}, "mean_difference": 0.123, "mean_absolute_difference_as_percent_of_the_mean_size": 14.3, "mean_absolute_difference_in_changes_between_members_as_percent_of_their_mean_size": 13.3}, "B2GP-PLYP-D3(BJ) against ωB97M-V": {"on_each_member's_sign": {"agree": 3, "disagree": 0}, "on_each_pair's_order": {"agree": 3, "disagree": 0}, "mean_difference": 0.0133, "mean_absolute_difference_as_percent_of_the_mean_size": 4.7, "mean_absolute_difference_in_changes_between_members_as_percent_of_their_mean_size": 5.4}, "CCSD(T) against ωB97M-V": {"on_each_member's_sign": {"agree": 2, "disagree": 0}, "on_each_pair's_order": {"agree": 1, "disagree": 0}, "mean_difference": 0.11, "mean_absolute_difference_as_percent_of_the_mean_size": 11.0, "mean_absolute_difference_in_changes_between_members_as_percent_of_their_mean_size": 87.5}}}, {"quantity": "the peak of the total cross section for ionisation by electrons, in Å²", "methods_and_checks": ["The binary-encounter-Bethe (BEB) model, on PySCF's Hartree–Fock orbitals with its threshold moved to DFT's ionisation energy, or on G₀W₀'s levels from ωB97X-D3(BJ). Both have core potentials beyond Ne. On 1 measured peak cross section of a transition metal's compound, BEB on Hartree–Fock's levels is off by 0.30 Å² (2.0%), but that is too few to judge."], "members": [{"member": "IrCp", "BEB on Hartree–Fock's levels": 17.6, "BEB on G₀W₀'s levels": 21.4}, {"member": "IrCp(C2H4)", "BEB on Hartree–Fock's levels": 22.5, "BEB on G₀W₀'s levels": 26.6}, {"member": "IrCp(C2H4)2", "BEB on Hartree–Fock's levels": 27.4, "BEB on G₀W₀'s levels": 32.4}], "agreement": {"BEB on G₀W₀'s levels against BEB on Hartree–Fock's levels": {"on_each_member's_sign": {"agree": 3, "disagree": 0}, "on_each_pair's_order": {"agree": 3, "disagree": 0}, "mean_difference": 4.3, "mean_absolute_difference_as_percent_of_the_mean_size": 19.1, "mean_absolute_difference_in_changes_between_members_as_percent_of_their_mean_size": 12.2}}}, {"quantity": "the mean static electronic polarisability, in Å³", "methods_and_checks": ["ωB97M-V without its VV10 term, in PySCF, with all electrons in x2c-TZVPPall and diffuse functions. The polarisability is the electronic part alone, from the dipole in small static fields. The check that follows covers only the members that are marked as within it. On 16 measured polarisabilities (of hydrides, halides, three metallocenes and OsO4), ωB97M-V is off by a mean of 0.31 Å³ (3.6%), which passes the limit of 6% that was set beforehand, as do its trends."], "members": [{"member": "IrCp", "ωB97M-V": 15.4}, {"member": "IrCp(C2H4)", "ωB97M-V": 16.9}, {"member": "IrCp(C2H4)2", "ωB97M-V": 20.1}]}]}